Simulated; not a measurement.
{"material": "amorphous SiO₂/largely crystalline HfO₂ with an oxide layer of 75% Sm and 25% Al", "family": "dipole layers between amorphous silica and largely crystalline hafnia", "design": {"dopant": "Sm", "codopant": "Al", "share": 25}, "added_cations_1e14_per_cm2": {"Al": 1.81, "Sm": 5.44}, "method": "Learned potentials made this structure. NEP89 quenched the two films, and PET-MAD relaxed them, and then, with every mass set to 25 u, melted the middle of the stack at 5000 K, held it at 3200 K for 4.5 ps, cooled it to 1400 K in 9 ps and then to 100 K, and relaxed it. r²SCAN in our DFT code at 500 eV (PAW, Γ point, dipole correction) then relaxed it for up to 12 steps, towards 0.12 eV/Å. Atoms tagged 0 stayed where the potentials put them, and those tagged 2 moved as one body. The undoped stacks' and crystalline oxides' values were calculated beforehand in our DFT code, with the same PAW files. A threshold shift is the vacuum step of a blank, which is the same stack with a layer of HfO₂, less this stack's. The learned potential is poor for open 4f shells, so it melted Y in place of Sm, and only the DFT relaxation tells the two apart. There Sm is trivalent, with its 4f electrons held in the core, so their levels are left out of the gap.", "check_against_measurements": "This method missed its check: for six elements, differences between mean shifts were 0.32 V off, where 0.25 was allowed and predicting no change gives 0.44. That supports a large change's direction, and not its size. The other quantities are unchecked. Measured with Al alone, in other stacks: +40 mV for each 10¹⁴/cm² (Suarez-Segovia et al., IEEE Electron Device Letters), and +0.12 V for 0.56 nm of its oxide (Zheng et al., IEEE Transactions on Electron Devices, 2022). No measured shift was compared for Sm.", "limits": "There is no silicon channel, gate metal or fixed charge, and the layer was put at the interface by hand. The potentials have no explicit long-range electrostatics. PET-MAD's energies favour large dipoles more than r²SCAN's do, so it probably exaggerates differences between layers. The slab's free faces can set its gap. The melt's height is fixed by an assumed volume for each oxide, which the added thickness mostly repeats.", "note": "This is one small glass. Its step scatters from glass to glass by 0.6 to 1.2 V, depending on the layer, so only the mean of many is a prediction. A state's shares are as our DFT code divides it among the atoms, and another division would give other shares.", "caution": "Some of these results are doubtful; see the notes after them.", "zero_of_the_shifts": "The blank only adds HfO₂ to HfO₂, which should shift nothing, yet its vacuum step lies 0.26 ± 0.05 V from that of the stack with no layer, for an unknown cause. So the zero of these shifts is unsure by about that much, and those from the blank were mostly more negative than the measured ones.", "threshold_shift_of_all_cells_V": {"mean": -0.41, "standard_error": 0.08, "cells": 128, "mean_from_the_stack_with_no_layer": -0.145}, "r2SCAN": {"vacuum_step_hafnia_less_silica_eV": -0.618, "slab_gap_eV": 3.888, "highest_filled_state_shares": {"O": 0.94, "Si": 0.0, "Hf": 0.06, "Sm": 0.0, "Al": 0.0}, "lowest_empty_state_shares": {"O": 0.59, "Si": 0.05, "Hf": 0.21, "Sm": 0.14, "Al": 0.01}, "threshold_shift_V": -0.473, "largest_force_left_eV_per_angstrom": 0.094, "dopants": {"Al": {"effective_coordination_number": 3.91, "oxygen_bond_angstrom": 1.769, "share_of_its_oxygens_on_Si": 0.25, "share_of_its_oxygens_on_Hf": 0.75}, "Sm": {"effective_coordination_number": 5.27, "oxygen_bond_angstrom": 2.315, "share_of_its_oxygens_on_Si": 0.38, "share_of_its_oxygens_on_Hf": 0.66}}, "Si_O_Si_bridges": 43, "oxygens_on_one_Si": 10, "O_O_bonds": 0}, "structure_from_the_learned_potentials": {"cell_angstrom": [10.5, 10.5, 29.0], "elements": "O O O Si O O Si Si O O O O O O Si O O Si Si O O O Si O O Si Si Si Si O O O Si Si O O O O O O O O O Si O Si O O O O O O Si Si Si O Si O Si O Si O O Si O Si Si O O O O O O O Hf Hf O O O Hf O O O Hf O Hf Hf O O O O Hf O Hf O O Hf O Hf O Hf O O Hf O Hf O O O O O O Hf O O O O Hf Hf Hf O O O O O Hf O Hf O O O Hf Hf Hf O O Hf O Hf O O O O O Sm O O O O O Sm O Sm O O Al Sm O O Al Sm O O Sm", "tags": "01010100010011000111100111110000001010000111001100110011100000001111001121211112211112222111111121111222212212222111221122211112121121122122112111111111111111111111", "positions_angstrom": [[1.491, 1.993, 8.666], [4.047, 1.81, 9.741], [9.067, 2.102, 5.16], [5.06, 8.296, 11.692], [9.126, 8.83, 7.317], [6.648, 5.377, 14.202], [10.117, 4.784, 8.041], [3.852, 3.66, 6.329], [1.049, 8.034, 7.384], [5.059, 8.358, 10.079], [8.272, 7.332, 5.317], [5.706, 0.946, 7.887], [6.275, 9.231, 12.199], [0.462, 10.085, 8.953], [5.2, 6.271, 6.943], [8.322, 10.027, 5.122], [3.523, 3.583, 7.889], [0.674, 1.019, 9.663], [2.014, 2.623, 11.674], [9.493, 6.918, 12.046], [8.866, 9.486, 11.575], [2.605, 4.09, 5.416], [10.39, 8.672, 8.32], [1.503, 1.168, 11.085], [8.708, 3.464, 11.691], [8.88, 3.02, 10.171], [7.419, 10.166, 11.431], [5.626, 5.401, 12.982], [1.323, 4.971, 5.791], [8.034, 4.657, 5.514], [4.728, 7.453, 5.937], [4.507, 6.543, 8.391], [7.152, 0.854, 8.638], [3.943, 8.838, 6.233], [2.604, 7.602, 10.015], [4.949, 4.838, 6.239], [9.714, 4.363, 9.567], [9.481, 3.463, 7.337], [6.614, 1.457, 5.441], [8.233, 0.871, 7.419], [0.058, 4.29, 5.051], [7.132, 10.258, 9.802], [2.392, 3.621, 10.409], [3.886, 7.876, 9.052], [1.112, 4.947, 7.419], [1.286, 8.006, 5.772], [9.718, 1.658, 9.934], [3.211, 3.002, 15.212], [4.82, 10.1, 5.807], [6.773, 6.34, 7.204], [7.386, 2.378, 9.496], [9.91, 7.868, 9.634], [9.26, 3.594, 5.72], [5.319, 1.043, 6.296], [2.896, 2.731, 9.108], [3.572, 8.769, 12.178], [4.026, 3.136, 13.867], [9.29, 6.03, 7.402], [9.034, 8.709, 5.693], [0.013, 8.662, 5.043], [8.076, 6.075, 6.32], [2.578, 8.879, 5.383], [1.52, 6.485, 5.294], [8.101, 0.973, 5.796], [5.27, 6.83, 12.35], [2.268, 7.937, 11.592], [9.867, 8.219, 11.247], [0.882, 8.746, 11.652], [3.565, 8.89, 7.812], [4.25, 2.17, 5.9], [5.494, 2.465, 13.968], [7.072, 1.094, 12.084], [6.828, 5.372, 23.25], [6.314, 0.075, 19.824], [4.116, 5.609, 23.35], [2.907, 8.607, 19.368], [2.145, 4.084, 20.006], [9.823, 7.052, 16.042], [0.104, 2.337, 17.031], [4.233, 1.706, 23.389], [8.14, 0.258, 23.392], [3.24, 7.02, 15.438], [5.468, 4.867, 16.745], [9.751, 9.109, 19.913], [8.694, 8.304, 18.497], [6.898, 7.3, 22.564], [1.334, 3.565, 21.781], [5.194, 7.322, 23.783], [10.414, 3.489, 23.369], [9.144, 4.734, 14.321], [5.151, 9.466, 16.334], [6.816, 3.911, 18.089], [2.517, 2.266, 17.911], [1.046, 3.677, 18.239], [8.277, 1.382, 21.062], [4.887, 3.837, 19.01], [9.49, 9.08, 23.185], [0.246, 5.537, 18.026], [3.693, 5.412, 19.549], [8.007, 5.556, 17.972], [8.796, 1.521, 16.613], [7.956, 8.057, 23.957], [8.243, 6.182, 21.419], [9.106, 5.109, 22.944], [5.623, 1.956, 21.957], [3.989, 3.36, 17.047], [2.647, 2.116, 22.308], [4.826, 5.396, 21.535], [1.217, 9.901, 19.819], [2.262, 5.022, 22.787], [2.911, 10.498, 23.549], [8.415, 9.013, 21.475], [6.318, 3.878, 21.802], [1.263, 5.56, 14.796], [3.238, 9.481, 21.237], [2.551, 6.83, 20.454], [10.189, 6.769, 23.43], [4.106, 8.936, 23.019], [5.568, 0.145, 18.057], [1.279, 6.596, 16.609], [4.563, 3.656, 23.864], [5.424, 0.017, 23.51], [7.951, 3.296, 22.848], [9.869, 3.538, 19.435], [10.412, 7.256, 20.186], [9.257, 5.603, 19.638], [7.322, 4.17, 20.117], [9.317, 1.801, 22.726], [9.734, 0.488, 18.822], [0.138, 0.352, 23.337], [3.648, 10.199, 18.45], [8.157, 5.622, 15.779], [6.76, 0.116, 21.884], [8.724, 8.723, 16.626], [7.785, 2.132, 18.333], [2.809, 7.35, 23.245], [1.62, 0.22, 21.816], [2.691, 4.998, 17.59], [1.226, 6.827, 22.038], [5.731, 8.77, 21.616], [0.327, 1.789, 21.206], [10.471, 5.092, 21.396], [0.768, 8.796, 22.152], [10.038, 10.235, 16.276], [1.24, 0.337, 17.675], [1.667, 8.298, 17.675], [7.867, 3.591, 16.244], [7.23, 7.488, 15.914], [8.029, 1.362, 14.758], [1.05, 3.337, 12.674], [5.076, 7.239, 16.542], [7.42, 10.384, 16.823], [7.707, 3.209, 13.628], [6.003, 4.266, 11.928], [5.385, 1.843, 16.932], [9.036, 1.93, 19.591], [0.028, 5.209, 12.835], [4.317, 7.158, 18.632], [4.098, 4.844, 13.604], [2.755, 6.066, 14.077], [6.076, 0.485, 15.018], [2.151, 6.583, 12.493], [3.481, 2.421, 12.487], [5.54, 2.357, 11.095]]}, "structure_after_r2SCAN": {"cell_angstrom": [10.5, 10.5, 29.0], "elements": "O O O Si O O Si Si O O O O O O Si O O Si Si O O O Si O O Si Si Si Si O O O Si Si O O O O O O O O O Si O Si O O O O O O Si Si Si O Si O Si O Si O O Si O Si Si O O O O O O O Hf Hf O O O Hf O O O Hf O Hf Hf O O O O Hf O Hf O O Hf O Hf O Hf O O Hf O Hf O O O O O O Hf O O O O Hf Hf Hf O O O O O Hf O Hf O O O Hf Hf Hf O O Hf O Hf O O O O O Sm O O O O O Sm O Sm O O Al Sm O O Al Sm O O Sm", "tags": "01010100010011000111100111110000001010000111001100110011100000001111001121211112211112222111111121111222212212222111221122211112121121122122112111111111111111111111", "positions_angstrom": [[1.491, 1.993, 8.666], [3.997, 1.699, 9.653], [9.067, 2.102, 5.16], [5.032, 8.241, 11.728], [9.126, 8.83, 7.317], [6.541, 5.157, 14.197], [10.117, 4.784, 8.041], [3.852, 3.66, 6.329], [1.049, 8.034, 7.384], [5.047, 8.31, 10.113], [8.272, 7.332, 5.317], [5.706, 0.946, 7.887], [6.228, 9.239, 12.206], [0.446, 10.088, 8.91], [5.2, 6.271, 6.943], [8.322, 10.027, 5.122], [3.523, 3.583, 7.889], [0.663, 1.004, 9.63], [1.972, 2.523, 11.638], [9.343, 6.933, 12.017], [8.859, 9.483, 11.531], [2.605, 4.09, 5.416], [10.39, 8.672, 8.32], [1.498, 1.068, 11.032], [8.661, 3.471, 11.649], [8.867, 3.011, 10.145], [7.41, 10.135, 11.412], [5.552, 5.307, 12.965], [1.323, 4.971, 5.791], [8.034, 4.657, 5.514], [4.728, 7.453, 5.937], [4.507, 6.543, 8.391], [7.152, 0.854, 8.638], [3.943, 8.838, 6.233], [2.582, 7.604, 10.001], [4.949, 4.838, 6.239], [9.726, 4.361, 9.566], [9.481, 3.463, 7.337], [6.614, 1.457, 5.441], [8.233, 0.871, 7.419], [0.058, 4.29, 5.051], [7.096, 10.244, 9.787], [2.414, 3.56, 10.415], [3.877, 7.87, 9.058], [1.112, 4.947, 7.419], [1.286, 8.006, 5.772], [9.72, 1.66, 9.916], [3.074, 2.808, 15.113], [4.82, 10.1, 5.807], [6.773, 6.34, 7.204], [7.401, 2.374, 9.45], [9.928, 7.852, 9.624], [9.26, 3.594, 5.72], [5.319, 1.043, 6.296], [2.896, 2.701, 9.09], [3.536, 8.722, 12.187], [3.943, 3.008, 13.82], [9.29, 6.03, 7.402], [9.034, 8.709, 5.693], [0.013, 8.662, 5.043], [8.076, 6.075, 6.32], [2.578, 8.879, 5.383], [1.52, 6.485, 5.294], [8.101, 0.973, 5.796], [5.251, 6.816, 12.464], [2.239, 7.88, 11.59], [9.834, 8.195, 11.237], [0.85, 8.682, 11.67], [3.565, 8.89, 7.812], [4.25, 2.17, 5.9], [5.395, 2.307, 13.857], [7.136, 1.067, 12.048], [6.565, 5.002, 23.184], [6.081, -0.29, 19.758], [3.853, 5.239, 23.284], [2.715, 8.265, 19.33], [1.895, 3.75, 19.95], [9.661, 6.783, 16.006], [-0.102, 2.045, 16.947], [3.97, 1.337, 23.323], [7.877, -0.112, 23.326], [3.055, 6.819, 15.398], [5.253, 4.525, 16.676], [9.498, 8.763, 19.846], [8.472, 7.996, 18.408], [6.635, 6.93, 22.497], [1.071, 3.195, 21.714], [4.932, 6.952, 23.716], [10.151, 3.12, 23.303], [9.079, 4.54, 14.353], [4.929, 9.196, 16.289], [6.587, 3.564, 18.017], [2.312, 1.981, 17.842], [0.803, 3.366, 18.176], [8.028, 1.011, 20.993], [4.644, 3.53, 18.938], [9.228, 8.71, 23.119], [-0.031, 5.193, 17.919], [3.454, 5.077, 19.546], [7.732, 5.253, 17.94], [8.615, 1.189, 16.599], [7.694, 7.688, 23.89], [7.98, 5.812, 21.352], [8.843, 4.739, 22.877], [5.36, 1.586, 21.89], [3.766, 3.078, 16.995], [2.384, 1.746, 22.241], [4.563, 5.026, 21.469], [0.972, 9.517, 19.757], [1.999, 4.652, 22.72], [2.648, 10.128, 23.483], [8.152, 8.643, 21.408], [6.055, 3.508, 21.735], [1.14, 5.343, 14.698], [2.995, 9.142, 21.176], [2.266, 6.494, 20.387], [9.926, 6.399, 23.363], [3.843, 8.566, 22.953], [5.364, -0.134, 17.993], [1.1, 6.27, 16.561], [4.3, 3.287, 23.798], [5.161, -0.353, 23.443], [7.688, 2.926, 22.782], [9.634, 3.184, 19.368], [10.131, 6.9, 20.121], [9.004, 5.248, 19.587], [7.065, 3.797, 20.054], [9.054, 1.431, 22.66], [9.494, 0.159, 18.727], [-0.125, -0.018, 23.27], [3.447, 9.871, 18.408], [8.038, 5.372, 15.787], [6.497, -0.254, 21.817], [8.535, 8.448, 16.546], [7.554, 1.793, 18.282], [2.546, 6.98, 23.179], [1.357, -0.15, 21.75], [2.446, 4.716, 17.531], [0.963, 6.457, 21.972], [5.468, 8.401, 21.55], [0.06, 1.422, 21.125], [10.209, 4.725, 21.33], [0.505, 8.426, 22.086], [9.84, 9.935, 16.174], [1.105, -0.01, 17.574], [1.491, 7.944, 17.625], [7.71, 3.292, 16.183], [7.085, 7.226, 15.814], [7.901, 1.006, 14.73], [0.964, 3.179, 12.618], [4.916, 6.914, 16.547], [7.204, 10.065, 16.773], [7.666, 2.95, 13.666], [5.899, 4.303, 11.789], [5.174, 1.58, 16.889], [8.808, 1.577, 19.543], [-0.148, 5.082, 12.716], [4.125, 6.818, 18.675], [4.014, 4.709, 13.551], [2.624, 5.894, 14.016], [5.885, 0.129, 14.878], [2.118, 6.5, 12.433], [3.411, 2.294, 12.439], [5.486, 2.301, 11.08]]}, "notes_on_the_results": {"known_limit": "Where our DFT code holds a lanthanide's 4f shell in the core, it uses pslibrary's PAW files with an added f projector. That projector was set by agreement with VASP, so a repeat in VASP isn't wholly independent. "}, "run_times": ["melt and quench of 2 cells with the learned potential PET-MAD, 64 runs (164 atoms): 2,030 to 4,439 s each on 4 vCPUs (AMD EPYC, Intel Xeon).", "r²SCAN relaxation in our DFT code, 128 runs (164 atoms): 111 to 1,265 s each on 16 vCPUs (AMD EPYC, Intel Xeon).", "HSE06 single point in our DFT code, 4 runs (164 atoms): 467 to 897 s each on 16 vCPUs (AMD EPYC, Intel Xeon)."]}